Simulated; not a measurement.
{"formula": "La5Sc4Ag4", "space_group": "I4/m", "property": "orbital make-up of the electronic states", "method": {"name": "r²SCAN, with Löwdin's projections of the states", "program": "our DFT code", "known_error": "In our tests on 61 crystals, our DFT code and VASP agreed within 0.05 eV on a centre and 1 point on a share nine times in ten, but another choice of orbitals often changes a share by 10 to 60% of itself, and typically moves a centre by 0.1 eV, or by 0.3 for an early metal's d and 0.7 for a metal's p."}, "notes": ["Our DFT code projects the states on free atoms' orbitals, made orthogonal by Löwdin's method, and our own script averages over energy, so counts and shares are approximate.", "A shell's centre is the mean energy of the middle 80% of its filled states, over all its element's atoms, and its marks are the means around their 10% and 90% points. Its count includes its share of the bonds, so a formally empty shell has one too.", "Energies are from the Fermi level, and states are counted down to −12 eV, or −17 for La 5d and Sc 3d. A shell may have gaps between its marks, so its centre is a mean and needn't be a level. Weight in a distant band can pull a mark far out, and the centre too.", "Densities of states are of both spins, and are converged to about 5%, except beside narrow peaks and in dips. Those at the Fermi level are averaged over about 0.1 eV, so beside a steep edge they take in its tail.", "The rest of the states lies in shells that aren't named, such as most elements' outer s, or in no orbital, as between the atoms. Most metals' empty p shells aren't projected on, so their neighbours' counts and shares take in part of that weight.", "The d shells of La and Sc are wide enough to take in part of the neighbours' states, so their weight in the filled states and at the Fermi level can be too high.", "The f shell of La is empty in the free atom, so its count is mixed in from other states, and its weight in the filled states and at the Fermi level depends much on the projection."], "caution": "The crystal's structure or ground state is in some doubt; see the notes after the results.", "structure": {"cell": {"a": 12.087, "c": 4.997}, "sites": [["La", "2a", 0, 0, 0], ["La", "8h", 0.3023, 0.3728, 0], ["Sc", "8h", 0.0954, 0.5864, 0], ["Ag", "8h", 0.0717, 0.2576, 0]], "relaxed_in": "r²SCAN", "starting_structure": "a calculated one from the Alexandria database"}, "values": {"filled_shells": {"La 5d": {"electrons_per_atom": 2.4, "centre_eV": -1.22, "lower_mark_eV": -4.0, "upper_mark_eV": -0.2}, "La 4f": {"electrons_per_atom": 0.1, "centre_eV": -1.14, "lower_mark_eV": -4.8, "upper_mark_eV": -0.1}, "Sc 3d": {"electrons_per_atom": 1.8, "centre_eV": -1.02, "lower_mark_eV": -3.6, "upper_mark_eV": -0.2}, "Ag 4d": {"electrons_per_atom": 9.7, "centre_eV": -5.24, "lower_mark_eV": -5.4, "upper_mark_eV": -5.1}}, "states_at_the_fermi_level_per_eV_per_atom": 0.81, "mean_states_per_eV_per_atom_in_ranges_from_the_fermi_level": {"−1.5 to 0 eV": 0.9, "−0.3 to 0 eV": 1.02, "0 to 0.3 eV": 1.04, "0 to 1.5 eV": 1.57}, "shares_at_the_fermi_level_percent": {"La 5d": 44, "Sc 3d": 33, "La 4f": 4, "Ag 4d": 2, "the rest": 17}, "states_at_the_fermi_level_per_eV_per_atom_of_its_element": {"La 5d": 0.91, "La 4f": 0.093, "Sc 3d": 0.87, "Ag 4d": 0.046}}, "ground_state": {"method": "r²SCAN", "program": "our DFT code", "energy_above_hull_meV_per_atom": 48, "magnetic_order": "ferromagnetic"}, "notes_on_the_results": {"notes": ["Within 1.5 eV of the Fermi level the density of states, per eV and atom and averaged over about 0.1 eV, is highest (2.13) at the upper end of that range. Within 1.5 eV of the Fermi level it is lowest (0.54) at −1.40 eV.", "The remaining notes are on the crystal's structure and ground state.", "DFT often gives a metal weak moments that the real one lacks, so this one's may not be real."]}, "run_times": {"this_property": ["Our DFT code, r²SCAN single point with density of states, with its SCF unconverged (13 atoms, 8×8×8 k-mesh, 14×14×14 k-mesh for the density of states, spin-polarised): 6.6 min on 16 vCPUs (Intel Xeon).", "Our DFT code, r²SCAN single point with density of states (13 atoms, 8×8×8 k-mesh, 14×14×14 k-mesh for the density of states, spin-polarised): 8.2 min on 32 vCPUs (AMD EPYC).", "Together these used 6.2 vCPU-hours."]}}